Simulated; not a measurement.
{"formula": "CaLa4Si3O13", "space_group": "P6_3", "property": "Bader charges", "method": {"name": "r²SCAN, with Bader's analysis of the density", "program": "our DFT code", "known_error": "In our tests on over 100 crystals, our DFT code's and VASP's mean charges of an element differed by 0.01 e in the median, and by about 0.3 e at most, in perchlorates, where our DFT code's match a calculation with all the electrons."}, "notes": ["Sites are numbered by element in the order of the structure's list, and are given only where an element's atoms differ by 0.05 e or more.", "A Bader charge is not an oxidation state: in a salt it's usually smaller, and in an alloy it also counts how the atoms share the space.", "Our own script averages the atoms' charges, and gives any maximum of the density on a bond between two like atoms of a non-metal or metalloid to those atoms.", "The remaining notes are on the crystal's structure and ground state.", "The gap in r²SCAN is typically 20 to 30% too narrow, by our tests."], "structure": {"cell": {"a": 9.653, "c": 7.143}, "sites": [["Ca", "2b", "1/3", "2/3", 0.0074], ["La", "2b", "1/3", "2/3", 0.5063], ["La", "6c", 0.0141, 0.769, 0.2539], ["Si", "6c", 0.0301, 0.6268, 0.7524], ["O", "2a", 0, 0, 0.212], ["O", "6c", 0.0713, 0.7541, 0.9237], ["O", "6c", 0.1023, 0.7379, 0.5648], ["O", "6c", 0.1285, 0.5314, 0.7724], ["O", "6c", 0.1619, 0.4906, 0.2421]], "relaxed_in": "r²SCAN", "starting_structure": "a calculated one from the Materials Project"}, "values": {"mean_charges_e": {"Ca": 1.64, "La": 2.22, "Si": 3.3, "O": -1.57}, "charges_of_unlike_sites_e": {"O1": -1.36, "O2": -1.58, "O3": -1.58, "O4": -1.6, "O5": -1.6}, "mean_basin_volumes_Å3": {"Ca": 11.8, "La": 18.3, "Si": 2.8, "O": 15.0}}, "ground_state": {"method": "r²SCAN", "program": "our DFT code", "energy_above_hull_meV_per_atom": 0, "magnetic_order": "none"}, "run_times": {"this_property": ["Our DFT code, r²SCAN single point with Bader charges (42 atoms, 96 k-points): 30 s on 16 vCPUs (AMD EPYC)."]}}